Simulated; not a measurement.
{"formula": "Hf2AuC", "space_group": "P6_3/mmc", "property": "plasma frequency and Fermi velocity", "method": {"name": "r²SCAN", "program": "The DFT code and BoltzTraP2 26.3.1", "known_error": "In our tests on 28 metals, its plasma frequencies missed the measured ones by 13% in the median and were mostly too high, most of all in the magnets Fe and FeSn, at 1.7 and 2.6 times the measured."}, "notes": ["BoltzTraP2 interpolated the bands from 1960 irreducible k-points. The sums over the Fermi surface are at 300 K, without spin–orbit coupling. The plasma frequency is Drude's, unscreened. All electrons are taken to have one mean free path λ, which isn't calculated. Correlations that make electrons heavier are left out."], "caution": "The crystal's structure or ground state is in some doubt; see the notes after the results.", "structure": {"cell": {"a": 3.281, "c": 14.05}, "sites": [["Hf", "4f", "1/3", "2/3", 0.5912], ["Au", "2c", "1/3", "2/3", 0.25], ["C", "2a", 0, 0, 0]], "relaxed_in": "r²SCAN", "starting_structure": "a calculated one, made by putting other elements into a structure from the Materials Project or the Crystallography Open Database and relaxing it with the learned potential PET-OMat"}, "values": {"plasma_frequency_eV": 3.98, "rms_fermi_velocity_1e5_m_per_s": 3.65, "resistivity_times_mean_free_path_1e-16_ohm_m2": 12.2, "lowest_plasma_frequency_eV": 3.5, "highest_plasma_frequency_eV": 4.2, "resistivity_times_mean_free_path_along_best_axis_1e-16_ohm_m2": 11.1, "resistivity_times_mean_free_path_along_worst_axis_1e-16_ohm_m2": 15.0}, "ground_state": {"method": "r²SCAN", "program": "dft", "energy_above_hull_meV_per_atom": 66, "magnetic_order": "none"}, "notes_on_the_results": {"notes": ["The plasma frequency is 4.20 eV in the ab plane and 3.50 along c, with a root mean square of 3.98. On their own k-mesh, these sums have 0.75 states per eV and atom at the Fermi level.", "The resistivity times λ is 11.1 × 10⁻¹⁶ Ω m² in the ab plane and 15.0 along c, with a harmonic mean of 12.2.", "The remaining notes are on the crystal's structure and ground state.", "Another structure of this formula, one from OQMD in space group Cmcm, lies 61 meV per atom below the crystal."]}, "run_times": {"this_property": ["r²SCAN single point with band energies, 9 runs (8 atoms, 432 k-points): from 18 s (bands at 72 k-points) to 84 s (bands at 320 k-points) on 4 vCPUs, summing to 7.0 min.", "r²SCAN single point with band energies (8 atoms, 432 k-points, bands at 924 k-points): 3 s on one H100 GPU.", "BoltzTraP2, band interpolation and Boltzmann transport, 5 runs (8 atoms, 5 bands): from 5 s (132 irreducible k-points) to 44 s (1,960 irreducible k-points) on 4 vCPUs (AMD EPYC), summing to 77 s.", "Together these used 33 vCPU-minutes and 3 s of an H100."]}}